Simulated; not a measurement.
{"formula": "Ti2Ge", "space_group": "I4/mmm", "property": "magnetic ground state among collinear orders", "method": {"name": "r²SCAN", "program": "dft", "known_error": "On metals with no moment on V to Ni or in an f shell in our tests, it told rightly whether a magnet has a net moment or is an antiferromagnet in 4 of 7, gave moments to 7 of 18 that have no magnetic order, and made weak magnets' moments several times too large. Its competing phases and elements may have used one too. Put on one zero, their energies agreed within 0.13 meV per atom in nine of ten, but about one magnetic run in fifty ended in another state."}, "notes": ["The moments are spins alone, and a site's is that within a sphere whose radius is about 0.4 of its atom's shortest bond.", "A label such as Ti1 counts that element's sites, in the structure's order.", "r²SCAN can give a metal moments that are too large, or that the real one lacks, and can choose the wrong order."], "caution": "Some of these results are doubtful; see the notes after them.", "values": {"magnetic_order": "antiferromagnetic", "kind_of_order_is_decided_in_this_method": true, "net_moment_μB_per_formula_unit": 0.0, "site_moments_μB": {"Ti1": [0.59, -0.59], "Ti2": [0.13, -0.13, 0.0]}, "list_of_orders": [{"order": "the ground state's order (spins opposed in half of the Ti1–Ti1 pairs at 2.62 Å, half at 3.70 Å and half at 7.13 Å)", "energy_meV_per_magnetic_atom": -5.9}, {"order": "spins opposed in none of the Ti1–Ti1 pairs at 2.62 Å, none at 3.70 Å and all at 7.13 Å", "energy_meV_per_magnetic_atom": -2.6}, {"order": "parallel spins", "energy_meV_per_magnetic_atom": 0}, {"order": "spins opposed in half of the Ti1–Ti1 pairs at 2.62 Å, all at 3.70 Å and all at 7.13 Å", "energy_meV_per_magnetic_atom": 32}]}, "structure": {"cell": {"a": 3.694, "c": 14.324}, "sites": [["Ti", "4c", 0, 0.5, 0], ["Ti", "4e", 0, 0, 0.1776], ["Ge", "4e", 0, 0, 0.3611]], "relaxed_in": "r²SCAN", "starting_structure": "a calculated one from the Alexandria database"}, "ground_state": {"method": "r²SCAN", "program": "dft", "energy_above_hull_meV_per_atom": 24}, "notes_on_the_results": {"notes": ["By their coarse meshes of k-points, the list's energies can be several meV off.", "The crystal lies 24 meV per atom above another structure of this formula, one from Alexandria in space group P-62m.", "Spins are opposed in half of the Ti1–Ti1 pairs at 2.61 Å and in half at 3.69 Å.", "This is the lowest state found from ten collinear starts. The list's distances and energies, per magnetic atom, are from rougher runs with fewer k-points, on the structure relaxed from parallel spins. With the two compared states relaxed and with the full k-points, this state lies 10.2 meV per magnetic atom below parallel spins. The list leaves out further states, from +0.7 up. The atoms that count as magnetic here are half of the Ti.", "In its magnetic order, a distortion shifts atoms by up to 0.02 Å, which is averaged out in the structure that is given."]}}